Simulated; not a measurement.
{"formula": "Y5AlBi2", "space_group": "Pnma", "property": "relaxed structure and formation energy", "method": {"name": "r²SCAN+rVV10", "program": "our DFT code", "known_error": "On compounds with a large volume per atom in our tests, it missed measured formation enthalpies by 0.06 eV per atom and volumes by 1.7% on average. Its competing phases and elements may have used any of our builds. Put on one zero, their energies agreed within 0.13 meV per atom in nine of ten, but about one magnetic run in fifty ended in another state."}, "notes": ["A learned potential took the relaxation's first steps, and DFT finished it. No distortion of lower symmetry was looked for, except any that an order of spins or orbitals brings, so the crystal may be unstable against one.", "The hull is built from a list of measured and predicted phases of these elements, in the same method. Most of those were relaxed by a learned potential and then loosely by DFT, which in a few left the potential's cell as it was.", "In our tests the cohesive energies of 22 transition metals missed by 0.4 eV per atom on average, and a compound carries its elements' errors in proportion.", "Without spin–orbit coupling, which lowers free atoms of Tl, Pb, Bi and Po, the cohesive energy is too high.", "The states at the Fermi level are averaged over about 0.1 eV.", "A label such as Y1 counts that element's sites, in the structure's order.", "The formation energy is relative to hcp Y (ferromagnetic in r²SCAN+rVV10, unlike the real metal; the moments lower that metal by about 40 meV per Y atom), fcc Al and rhombohedral Bi.", "Our list of phases has no other structure of this formula, so none was compared."], "caution": "Some of these results are doubtful; see the notes after them.", "values": {"formation_energy_eV_per_atom": -0.729, "energy_above_hull_meV_per_atom": 1, "cohesive_energy_eV_per_atom": 4.55, "band_gap_eV": 0.0, "states_at_fermi_level_per_eV_per_atom": 0.47, "unenhanced_sommerfeld_coefficient_mJ_per_K2_per_mol_of_atoms": 1.12, "density_g_per_cm3": 6.44, "volume_Å3_per_atom": 28.67, "magnetic_order": "ferromagnetic", "kind_of_order_is_decided_in_this_method": true, "net_moment_μB_per_formula_unit": 1.94, "formation_energy_with_spin_orbit_eV_per_atom": -0.71, "band_gap_with_spin_orbit_eV": 0.0, "states_at_fermi_level_with_spin_orbit_per_eV_per_atom": 0.49, "dimensions_of_bonding": 3, "is_polar": false, "nearest_neighbours_Å": {"Y–Al": 2.95, "Y–Bi": 3.19}, "neighbours": {"Y1": "1 Al at 3.04 Å, 4 Bi at 3.19 Å and 7 Y at 3.50 to 3.85 Å", "Y2": "2 Al at 2.99 and 3.63 Å, 4 Bi (2 at 3.24 and 2 at 3.27 Å) and 2 Y at 3.56 and 3.57 Å", "Y3": "1 Al at 2.95 Å, 4 Bi (2 at 3.29 and 2 at 3.31 Å) and 7 Y at 3.61 to 4.01 Å", "Y4": "2 Al at 2.96 and 3.11 Å, 3 Bi (1 at 3.31, 1 at 3.42 and 1 at 3.58 Å) and 6 Y at 3.50 to 3.75 Å", "Al": "8 Y (7 at 2.95 to 3.11 and 1 at 3.63 Å) [triangular dodecahedron]", "Bi": "9 Y at 3.19 to 3.58 Å"}, "lowest_mixture_of_other_formulas": [{"formula": "Y10Al3Bi3", "space_group": "P-62m", "share_of_atoms": 0.667, "formation_energy_eV_per_atom": -0.65, "structure_is_by_analogy": true}, {"formula": "Y5Bi3", "space_group": "Pnma", "share_of_atoms": 0.333, "formation_energy_eV_per_atom": -0.889, "structure_is_from": "the Materials Project"}], "energy_above_that_mixture_meV_per_atom": 1}, "structure": {"cell": {"a": 12.054, "b": 9.327, "c": 8.162}, "sites": [["Y", "4c", 0.001, 0.25, 0.034], ["Y", "4c", 0.22, 0.25, 0.3262], ["Y", "4c", 0.2963, 0.25, 0.8533], ["Y", "8d", 0.0661, 0.0525, 0.6822], ["Al", "4c", 0.4775, 0.25, 0.0955], ["Bi", "8d", 0.1735, 0.5078, 0.0639]], "relaxed_in": "r²SCAN+rVV10", "before_relaxation": {"source": "a guess, made by putting other elements into another crystal's structure, and relaxing or resizing it with learned potentials", "space_group": "Pnma", "cell": {"a": 12.063, "b": 9.346, "c": 8.224}, "sites": [["Y", "4c", 0.0032, 0.25, 0.0296], ["Y", "4c", 0.222, 0.25, 0.3257], ["Y", "4c", 0.2954, 0.25, 0.8534], ["Y", "8d", 0.0639, 0.0563, 0.6807], ["Al", "4c", 0.4757, 0.25, 0.1009], ["Bi", "8d", 0.1741, 0.5078, 0.064]]}}, "notes_on_the_results": {"notes": ["The values with spin–orbit coupling rest on a further run, with no atom moved and the spins started along c. All the others leave it out. In our tests on six compounds, our DFT code and VASP differed by 0.01 eV per atom on average in the coupling's effect on the formation energy. The coupling's change in the states at the Fermi level is only rough, above all near a band's edge, since its tetrahedra aren't corrected for the bands' curvature.", "The relaxed crystal is itself among the listed phases, one built by analogy with a form of Tb₅CoBi₂.", "DFT often gives a metal weak moments that the real one lacks, so this one's may not be real."]}, "run_times": {"relaxation_and_ground_state": ["The learned potential PET-MAD, first guess at the structure, which DFT may not use (32 atoms): 16 s on 4 vCPUs (AMD EPYC).", "Our DFT code, r²SCAN+rVV10 single point, 16 runs: from 14 s (32 atoms, 36 k-points, light settings) to 7.2 min (64 atoms, 48 k-points, spin-polarised) on 16 vCPUs, summing to 24 min.", "Our DFT code, r²SCAN+rVV10 relaxation, 2 runs (spin-polarised): 1.8 min (32 atoms, 54 k-points, 5 steps) and 11 min (64 atoms, 48 k-points, 4 steps) on 16 vCPUs (Intel Xeon).", "Our DFT code, r²SCAN+rVV10 single point with band energies (32 atoms, 96 k-points, bands at 72 k-points, spin-polarised): 3.3 min on 16 vCPUs (Intel Xeon).", "Our DFT code, r²SCAN+rVV10 single point with density of states (32 atoms, 24 k-points, 192-point k-mesh for the density of states, spin-polarised): 40 s on 16 vCPUs (AMD EPYC).", "Our DFT code, r²SCAN+rVV10+SOC single point with density of states (32 atoms, 24 k-points, 192-point k-mesh for the density of states): 3.7 min on 16 vCPUs (AMD EPYC).", "Together these used 12 vCPU-hours."]}}